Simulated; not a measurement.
{"property": "energy of a planar fault", "host": "CdS", "host_structure": "wurtzite", "fault": "I2 stacking fault on (0 0 0 1)", "condition": "+2% of biaxial strain", "series": ["The I2 stacking fault on (0 0 0 1) in wurtzite CdS, by biaxial strain"], "definition": "The energy is the excess over the perfect crystal, for each unit of the fault's area. The strain lies in the fault's plane, and the crystal is free along the normal.", "method": "r²SCAN, with plane waves and PAW, in a periodic cell of 28 atoms with no vacuum, and one fault in its 46 Å. The stacking defines the structure, so none was searched for. The atoms and the cell relaxed along the normal, keeping the threefold symmetry. The plane waves faded out smoothly about a cutoff of 390 eV, with Gaussian smearing of 0.01 eV, and energies are taken to zero width. It was relaxed on 6×6×1 k-points, and its energy is on 11×11×1 (generalised). The DFT code's search for lower electronic states ran on each final structure, and included magnetic ones. HSE06, PBEsol and LDA repeated it as single points on r²SCAN's structures, at 300, 300 and 300 eV. The structures were scaled by 0.991 for PBEsol and 0.979 for LDA, which brings the pure host to that functional's own volume. HSE06 took the coarser mesh, and its energies add r²SCAN's change from that to the finer one. TASK gave band edges alone. There is no spin–orbit coupling, and no vibration or temperature. Neighbours are listed out to 3.10 Å, or to 1.22 times the nearest one's distance if that is more.", "known_errors": "Against measured intrinsic, I2 and single Shockley faults in 20 semiconductors, the median error was 10% (6 mJ/m²) in r²SCAN, 11% in HSE06, 18% in PBEsol and 29% in LDA. r²SCAN missed by a factor of 1.7 to 4.6 in ZnO, where it was low, and in GaN, InN, BeO, ZnS and ZnSe, where it was high. Other stackings' energies weren't checked. Cells half as long again moved 14 faults' energies by 1.2 mJ/m² (0.5%) on average, and at most by 9 (2.5%). The effect of strain or of carriers hasn't been checked against measurements.", "fault_energy_mJ_per_m2": {"r2SCAN": 18.8, "HSE06": 18.3, "PBEsol": 12.6, "LDA": 8.8}, "agreement": "The methods agree on the sign. They span 10, or 68% of their mean size.", "band_edges": {"about": "These are one-electron levels of the repeated cell, with no exciton. Each shift is from the perfect crystal's edge, aligned by the atoms' potentials midway between faults, and a narrowing over the gap means that the bands overlap. r²SCAN looked for the edges at the crystal's valleys and along lines of the plane's zone, and the other functionals took its best k-points, which are in the cell's first two reciprocal vectors. A share is a level's within 8 Å of a fault's middle, where 36% of the atoms lie. A level that the fault binds weakly or repels depends on the faults' spacing, and on the field that their steps of potential leave between them. A shift away from the gap comes from the repetition, and a lone fault has none. Against 12 measured falls of an exciton's energy at stacking faults, HSE06's narrowing had a median error of 23% (0.03 eV). It was within 15% for six of seven faults in 4H-SiC and 78% too large for the (4,1) fault, and 31 to 52% too small in GaN, ZnO and GaAs. Other boundaries' levels weren't checked. Cells half as long again moved five narrowings by 0.02 eV (14%) on average, and more than doubled 3C-SiC's, which is polar.", "HSE06": {"perfect_gap_eV": 2.121, "narrowing_eV": 0.037, "last_filled_level": {"shift_eV": 0.012, "share_near_a_fault": 0.39, "k_in_the_plane": [0.0, 0.0]}, "first_empty_level": {"shift_eV": -0.024, "share_near_a_fault": 0.43, "k_in_the_plane": [0.0, 0.0]}}, "r2SCAN": {"perfect_gap_eV": 1.575, "narrowing_eV": 0.037, "last_filled_level": {"shift_eV": 0.012, "share_near_a_fault": 0.39, "k_in_the_plane": [0.0, 0.0]}, "first_empty_level": {"shift_eV": -0.025, "share_near_a_fault": 0.43, "k_in_the_plane": [0.0, 0.0]}}, "TASK": {"perfect_gap_eV": 2.704, "narrowing_eV": 0.05, "last_filled_level": {"shift_eV": 0.013, "share_near_a_fault": 0.4, "k_in_the_plane": [0.0, 0.0]}, "first_empty_level": {"shift_eV": -0.037, "share_near_a_fault": 0.49, "k_in_the_plane": [0.0, 0.0]}}, "agreement_on_the_narrowing": "The methods agree on the sign. They span 0.013, or 31% of their mean size."}, "rise_in_an_electron's_potential_energy_across_the_fault_towards_the_cation_face_eV": {"r2SCAN": -0.128, "HSE06": -0.133, "PBEsol": -0.113, "LDA": -0.105}, "at_the_fault_r2SCAN": {"energy_for_each_cell_of_the_plane_meV": 18.3, "area_of_that_cell_ang2": 15.62, "on_the_coarser_mesh_mJ_per_m2": 18.9, "expansion_along_the_normal_ang": 0.024, "layers_by_cubic_or_hexagonal_stacking": "hhhhhhcchhhhhh", "nearest_inequivalent_atoms": [{"element": "S", "height_ang": -3.7, "stacking": "hexagonal", "neighbours_ang": "1 Cd at 2.561, 3 Cd at 2.566", "bader_charge_e": -0.95}, {"element": "Cd", "height_ang": -2.95, "stacking": "cubic", "neighbours_ang": "4 S at 2.565", "bader_charge_e": 0.95}, {"element": "S", "height_ang": -0.38, "stacking": "cubic", "neighbours_ang": "1 Cd at 2.563, 3 Cd at 2.568", "bader_charge_e": -0.94}, {"element": "Cd", "height_ang": 0.38, "stacking": "cubic", "neighbours_ang": "1 S at 2.563, 3 S at 2.568", "bader_charge_e": 0.94}, {"element": "S", "height_ang": 2.94, "stacking": "cubic", "neighbours_ang": "1 Cd at 2.563, 3 Cd at 2.568", "bader_charge_e": -0.95}, {"element": "Cd", "height_ang": 3.7, "stacking": "hexagonal", "neighbours_ang": "1 S at 2.560, 3 S at 2.568", "bader_charge_e": 0.95}]}, "perfect_crystal_r2SCAN": {"space_group": "P6_3mc (186)", "unstrained_cell_to_which_the_indices_refer": {"a_ang": 4.164, "b_ang": 4.164, "c_ang": 6.765, "alpha": 90.0, "beta": 90.0, "gamma": 120.0}, "bulk_modulus_at_fixed_shape_and_sites_GPa": 60, "unstrained_gap_eV": 1.64, "stress_xx_yy_zz_GPa_tension_positive": [1.8, 1.8, 0.0], "atoms": [{"element": "S", "neighbours_ang": "4 Cd at 2.565", "bader_charge_e": -0.95}, {"element": "Cd", "neighbours_ang": "4 S at 2.565", "bader_charge_e": 0.95}]}, "structure_r2SCAN": {"space_group": "R3m (160)", "cell_ang": [[4.247, 0.0, 0.0], [2.124, 3.678, 0.0], [-2.124, -1.226, 46.457]], "atoms_ang": ["Cd 0.000 0.000 -0.010", "S 0.000 0.000 2.550", "Cd 4.247 2.452 3.307", "S 4.247 2.452 5.868", "Cd 0.000 0.000 6.625", "S 0.000 0.000 9.185", "Cd 4.247 2.452 9.942", "S 4.247 2.452 12.503", "Cd 0.000 0.000 13.259", "S 0.000 0.000 15.820", "Cd 4.247 2.452 16.577", "S 4.247 2.452 19.138", "Cd 0.000 0.000 19.892", "S 0.000 0.000 22.456", "Cd 2.124 1.226 23.217", "S 2.124 1.226 25.780", "Cd 4.247 2.452 26.543", "S 4.247 2.452 29.103", "Cd 2.124 1.226 29.860", "S 2.124 1.226 32.420", "Cd 4.247 2.452 33.177", "S 4.247 2.452 35.738", "Cd 2.124 1.226 36.494", "S 2.124 1.226 39.055", "Cd 4.247 2.452 39.812", "S 4.247 2.452 42.373", "Cd 2.124 1.226 43.129", "S 2.124 1.226 45.690"]}, "run_times": ["r²SCAN relaxation of the perfect crystal, in the DFT code (4 atoms): 13 s on 8 vCPUs (AMD EPYC).", "r²SCAN relaxation of a fault, with single points of it and of the perfect crystal, in the DFT code (28 atoms): 178 s on 16 vCPUs (Intel Xeon).", "HSE06 single points on r²SCAN's structures, in the DFT code (28 atoms): 413 s on 16 vCPUs (Intel Xeon).", "PBEsol search for the perfect crystal's volume, in the DFT code (4 atoms): 5 s on 8 vCPUs (AMD EPYC).", "PBEsol single points on r²SCAN's structures, in the DFT code (28 atoms): 53 s on 16 vCPUs (AMD EPYC 9755).", "LDA search for the perfect crystal's volume, in the DFT code (4 atoms): 4 s on 8 vCPUs (AMD EPYC).", "LDA single points on r²SCAN's structures, in the DFT code (28 atoms): 66 s on 16 vCPUs (AMD EPYC 9755).", "TASK single points on r²SCAN's structures, in the DFT code (28 atoms): 179 s on 16 vCPUs (AMD EPYC 9755)."]}